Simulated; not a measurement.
{"formula": "CaYRu4", "space_group": "F-43m", "property": "magnetic moments under pressure", "method": {"name": "r²SCAN, from cells of slightly less and more volume with the shape and atoms relaxed, at 0 K", "program": "dft", "known_error": "In our tests of r²SCAN on three strongly magnetic metals, the net moment's fall with pressure was within 12% of the measured one in two of them, but three times too small in YFe₂, and in 29 crystals whose d ln m/d ln V was 1 or more, another meta-GGA found no magnetic order in half, and typically differed by a factor of two in the rest."}, "notes": ["The remaining notes are on the crystal's structure and ground state.", "r²SCAN can give a metal moments that are too large, or that the real one lacks, and can choose the wrong order."], "caution": "The crystal's structure or ground state is in some doubt; see the notes after the results.", "structure": {"cell": {"a": 7.54}, "sites": [["Ca", "4a", 0, 0, 0], ["Y", "4c", 0.25, 0.25, 0.25], ["Ru", "16e", 0.625, 0.625, 0.625]], "relaxed_in": "r²SCAN", "starting_structure": "a calculated one from the Alexandria database"}, "values": {"log_moment_slope_with_log_volume": 3.72, "hydrostatic_bulk_modulus_GPa": 144}, "ground_state": {"method": "r²SCAN", "program": "dft", "energy_above_hull_meV_per_atom": 59, "magnetic_order": "ferromagnetic"}, "notes_on_the_results": {"notes": ["With 2% less and more volume (steps of 0.02 in ln V), and the shape and atoms relaxed, in the same magnetic order, the pressure changes by +2.98 and −2.76 GPa, which is a bulk modulus of 144 GPa.", "The integral of the spin density's size, which is 0.74 μB per atom, changes by −7.97% when squeezed and by +6.92% when stretched, so d ln m/d ln V is 3.72. The net moment changes by −0.266 and +0.226 μB per formula unit.", "The remaining notes are on the crystal's structure and ground state.", "The ground state leaves out spin–orbit coupling, which is strong on Ru, and can change or remove the moments, and with them the order and any gap."]}, "run_times": {"this_property": ["r²SCAN relaxation in a fixed cell, 3 runs (6 atoms, 1,024 k-points, spin-polarised, 3 steps): 14 to 18 s each on 16 vCPUs (Intel Xeon), summing to 47 s."]}}